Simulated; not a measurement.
{"formula": "CeFe4Al8", "space_group": "I4/mmm", "property": "plasma frequency and Fermi velocity", "method": {"name": "r²SCAN", "program": "The DFT code and BoltzTraP2 26.3.1", "known_error": "In our tests on 28 metals, its plasma frequencies missed the measured ones by 13% in the median and were mostly too high, most of all in the magnets Fe and FeSn, at 1.7 and 2.6 times the measured."}, "notes": ["BoltzTraP2 interpolated the bands from 507 irreducible k-points. The sums over the Fermi surface are at 300 K, without spin–orbit coupling. The plasma frequency is Drude's, unscreened. All electrons are taken to have one mean free path λ, which isn't calculated. Correlations that make electrons heavier are left out.", "These are the figures of the magnetic order that is given, and can change much with that order.", "Where Ce's 4f states lie at the Fermi level, their correlation can make the real velocity and plasma frequency far lower.", "The remaining notes are on the crystal's structure and ground state.", "r²SCAN leaves the 4f electron of trivalent Ce at the Fermi level, which can make an insulator a metal. A partly filled 4f shell has several states in r²SCAN, and a calculation can end in one that is up to 0.1 eV per atom above the lowest.", "r²SCAN can give a metal moments that are too large, or that the real one lacks, and can choose the wrong order."], "structure": {"cell": {"a": 8.799, "c": 4.982}, "sites": [["Ce", "2a", 0, 0, 0], ["Fe", "8f", 0.25, 0.25, 0.25], ["Al", "8i", 0.3451, 0, 0], ["Al", "8j", 0.2769, 0.5, 0]], "relaxed_in": "r²SCAN", "starting_structure": "a calculated one from the Materials Project"}, "values": {"plasma_frequency_eV": 2.31, "rms_fermi_velocity_1e5_m_per_s": 2.4, "resistivity_times_mean_free_path_1e-16_ohm_m2": 23.9, "lowest_plasma_frequency_eV": 2.26, "highest_plasma_frequency_eV": 2.4, "resistivity_times_mean_free_path_along_best_axis_1e-16_ohm_m2": 22.4, "resistivity_times_mean_free_path_along_worst_axis_1e-16_ohm_m2": 24.7, "spin_polarisation_of_current_percent": -7}, "ground_state": {"method": "r²SCAN", "program": "dft", "energy_above_hull_meV_per_atom": 0, "magnetic_order": "ferrimagnetic"}, "notes_on_the_results": {"notes": ["The plasma frequency is 2.26 eV in the ab plane and 2.40 along c, with a root mean square of 2.31.", "The resistivity times λ is 24.7 × 10⁻¹⁶ Ω m² in the ab plane and 22.4 along c, with a harmonic mean of 23.9.", "The mean plasma frequency is 1.58 eV for the majority spin and 1.69 eV for the minority spin, which add in squares. In these sums the two spins have 0.27 and 0.26 states per eV and atom, with root-mean-square velocities of 2.29 and 2.51 × 10⁵ m/s. With one relaxation time, the current's spin polarisation is 7%, in favour of the minority spin."]}, "run_times": {"this_property": ["r²SCAN single point with band energies, 5 runs (13 atoms, 500 k-points, spin-polarised): from 39 s (bands at 82 k-points) to 76 s (bands at 507 k-points) on 16 vCPUs (AMD EPYC), summing to 4.8 min.", "BoltzTraP2, band interpolation and Boltzmann transport, 3 runs (13 atoms, 16 bands): from 6 s (82 irreducible k-points) to 10 s (507 irreducible k-points) on 4 vCPUs (AMD EPYC), summing to 23 s.", "Together these used 79 vCPU-minutes."]}}